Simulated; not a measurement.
{"formula": "AgPdO2", "space_group": "C2/m", "property": "relaxed structure and formation energy", "method": {"name": "r²SCAN", "program": "dft", "known_error": "On oxides and halides in our tests, it missed measured formation enthalpies by 0.07 eV per atom and volumes by 1% on average. Its competing phases and elements may have used any of our builds. Put on one zero, their energies agreed within 0.13 meV per atom in nine of ten, but about one magnetic run in fifty ended in another state."}, "notes": ["A learned potential took the relaxation's first steps, and DFT finished it. No distortion of lower symmetry was looked for, except any that an order of spins or orbitals brings, so the crystal may be unstable against one.", "The hull is built from a list of measured and predicted phases of these elements, in the same method. Most of those were relaxed by a learned potential and then loosely by DFT, which in a few left the potential's cell as it was.", "In our tests the cohesive energies of 22 transition metals missed by 0.4 eV per atom on average, and a compound carries its elements' errors in proportion.", "A label such as Pd1 counts that element's sites, in the structure's order.", "The formation energy is relative to fcc Ag, fcc Pd (ferromagnetic in r²SCAN, unlike the real metal; the moments lower that metal by about 10 meV per Pd atom) and O₂ molecules.", "r²SCAN puts Cu's and Ag's filled d levels too high, so such a compound's gap is typically 0.8 to 1.5 eV too narrow, and can close."], "caution": "Some of these results are doubtful; see the notes after them.", "structure": {"cell": {"a": 13.091, "b": 3.027, "c": 6.171, "beta": 117.21}, "sites": [["Ag", "4i", 0.2273, 0, 0.7821], ["Pd", "2a", 0, 0, 0], ["Pd", "2d", 0, 0.5, 0.5], ["O", "4i", 0.0545, 0, 0.7426], ["O", "4i", 0.3935, 0, 0.8225]], "relaxed_in": "r²SCAN", "before_relaxation": {"source": "a calculated one from the Alexandria database", "space_group": "C2/m", "cell": {"a": 13.161, "b": 3.082, "c": 6.303, "beta": 115.6}, "sites": [["Ag", "4i", 0.2278, 0, 0.7872], ["Pd", "2a", 0, 0, 0], ["Pd", "2d", 0, 0.5, 0.5], ["O", "4i", 0.0528, 0, 0.7362], ["O", "4i", 0.3946, 0, 0.8286]]}}, "values": {"formation_energy_eV_per_atom": -0.406, "energy_above_hull_meV_per_atom": 31, "cohesive_energy_eV_per_atom": 3.57, "band_gap_eV": 0.43, "gap_is_direct": false, "least_direct_gap_eV": 0.79, "density_g_per_cm3": 7.52, "volume_Å3_per_atom": 13.59, "magnetic_order": "none", "dimensions_of_bonding": 3, "is_polar": false, "nearest_neighbours_Å": {"Pd–O": 2.01, "Ag–O": 2.07}, "neighbours": {"Ag": "2 O at 2.07 and 2.16 Å (180° apart), 4 Ag (2 at 2.90 and 2 at 3.03 Å) and 2 Pd at 3.07 Å", "Pd1": "6 O (4 at 2.01 and 2 at 2.02 Å) [PdO₆ octahedron, angles 82 to 98°]", "Pd2": "6 O (4 at 2.02 and 2 at 2.91 Å), 2 Pd at 3.03 Å and 4 Ag at 3.07 Å", "O1": "3 Pd at 2.02 Å and 1 Ag at 2.16 Å", "O2": "3 Pd (2 at 2.01 and 1 at 2.91 Å) and 1 Ag at 2.07 Å"}, "lowest_mixture_of_other_formulas": [{"formula": "AgPd3O6", "space_group": "Cmmm", "share_of_atoms": 0.625, "formation_energy_eV_per_atom": -0.489, "structure_is_from": "OQMD"}, {"formula": "Ag3O", "space_group": "P-31m", "share_of_atoms": 0.25, "formation_energy_eV_per_atom": -0.128, "structure_is_from": "the Materials Project"}, {"formula": "PdO", "space_group": "P4_2/mmc", "share_of_atoms": 0.125, "formation_energy_eV_per_atom": -0.586, "structure_is_from": "the Materials Project"}], "energy_above_that_mixture_meV_per_atom": 5}, "notes_on_the_results": {"notes": ["With a gap as narrow as this crystal's, r²SCAN can put the wrong valley lowest, as it does in Ge.", "Through its 6 O, each Pd shares edges with 6 Pd. That count leaves out Ag.", "The crystal lies 31 meV per atom above another structure of this formula, one from the Materials Project in space group P2/m. That structure has a formation energy of −0.437 eV per atom and 13.2 Å³ per atom, and is listed with 8 atoms in its primitive cell. On its own mesh of k-points, that structure's gap is 0.3 eV in r²SCAN (a full calculation, which looks between those k-points, may find it up to 1 eV narrower, or closed).", "No lower state came from starting with parallel or opposed spins.", "The band gap is indirect, from a point near k = (0, 0.48, 0.5) to the zone-boundary point k = (1, 0, −0.5). The least direct gap lies at a point near k = (0.01, 0.38, 0.5). Here k is in the reciprocal axes of the conventional cell."]}, "run_times": {"relaxation_and_ground_state": ["The learned potential PET-MAD, first guess at the structure, which DFT may not use (8 atoms): 15 s on 4 vCPUs (AMD EPYC).", "r²SCAN single point, 4 runs (8 atoms): from 7 s (108 k-points, light settings) to 14 s (108 k-points, spin-polarised, light settings) on 4 vCPUs (AMD EPYC), summing to 44 s.", "r²SCAN relaxation (8 atoms, 200 k-points, 7 steps): 11 s on 16 vCPUs (AMD EPYC).", "r²SCAN single point with band energies (8 atoms, 200 k-points, bands at 297 k-points): 9 s on 16 vCPUs (AMD EPYC).", "r²SCAN single point with band energies, 2 runs (8 atoms, 200 k-points): 7 s (bands at 30 k-points) and 8 s (bands at 35 k-points) on 4 vCPUs (AMD EPYC).", "Together these used 10 vCPU-minutes."]}}